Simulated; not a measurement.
{"formula": "Ba2LuNbO6", "space_group": "Fm-3m", "property": "Seebeck coefficient against doping and temperature", "of": {"carriers": "holes"}, "method": {"name": "Boltzmann equation at a constant relaxation time, on HSE06's bands with spin–orbit coupling", "program": "The DFT code and BoltzTraP2 26.3.1", "known_error": "In our only tests with gaps over 1 eV in r²SCAN, on three oxides and TiCoSb, whose gaps reach 2.2 eV, it fell short of all 14 measured coefficients, typically by a third. Our tests had bands that were fitted to HSE06's levels at fewer k-points."}, "notes": ["Each mass is that of one parabolic band with as many holes and the same conductivity or Seebeck coefficient.", "While one sign of carrier conducts, the coefficient depends on how the relaxation time changes with energy, and not on its length. The second set of values has scattering in proportion to the density of states, which in doped crystals missed measurements by more, nearly always falling short, and sometimes had the wrong sign.", "Doping only moves the Fermi level in the static crystal's bands, which is crude at 10²¹ per cm³. Phonon drag and polarons are left out, and whether the crystal can be so doped or so heated isn't calculated.", "The remaining notes are on the crystal's structure and ground state.", "In a wide-gap oxide of Ti, V, Nb, Ta, Mo or W, the gap in r²SCAN is typically 0 to 15% below the measured edge of absorption, by our tests."], "caution": "Some of these results are doubtful; see the notes after them.", "structure": {"cell": {"a": 8.386}, "sites": [["Ba", "8c", 0.25, 0.25, 0.25], ["Lu", "4a", 0, 0, 0], ["Nb", "4b", 0.5, 0.5, 0.5], ["O", "24e", 0.2619, 0, 0]], "relaxed_in": "r²SCAN", "starting_structure": "a calculated one from the Materials Project"}, "values": {"net_doping_per_cm3": [1e+18, 1e+19, 1e+20, 1e+21], "seebeck_coefficient_microvolt_per_K": {"300 K": [759, 560, 364, 177], "600 K": [833, 635, 437, 240], "900 K": [868, 670, 472, 274]}, "seebeck_coefficient_with_scattering_by_density_of_states_microvolt_per_K": {"300 K": [704, 507, 313, 148], "600 K": [804, 605, 408, 217], "900 K": [843, 644, 446, 250]}, "conductivity_over_relaxation_time_1e18_per_ohm_m_s": {"300 K": [0.012, 0.12, 1.2, 12], "600 K": [0.012, 0.12, 1.2, 12], "900 K": [0.011, 0.11, 1.1, 11]}, "fermi_level_below_the_valence_band_top_eV": {"300 K": [-0.16, -0.1, -0.04, 0.04], "600 K": [-0.37, -0.25, -0.13, 0.0], "900 K": [-0.61, -0.43, -0.25, -0.06]}, "conductivity_mass_in_electron_masses": {"300 K": [2.3, 2.3, 2.4, 2.4], "600 K": [2.4, 2.4, 2.4, 2.4], "900 K": [2.6, 2.6, 2.6, 2.6]}, "seebeck_mass_in_electron_masses": {"300 K": [7.8, 7.8, 7.8, 7.8], "600 K": [6.9, 6.9, 6.9, 6.7], "900 K": [6.1, 6.1, 6.1, 5.9]}, "highest_power_factor_over_relaxation_time_1e10_W_per_m_K2_s": {"300 K": 37, "600 K": 67, "900 K": 82}, "doping_at_that_power_factor_per_cm3": {"300 K": 1e+21, "600 K": 1e+21, "900 K": 1e+21}, "seebeck_coefficient_at_that_power_factor_microvolt_per_K": {"300 K": 177, "600 K": 240, "900 K": 274}, "gap_of_these_bands_eV": 4.5}, "ground_state": {"method": "r²SCAN", "program": "dft", "energy_above_hull_meV_per_atom": 0, "magnetic_order": "none"}, "notes_on_the_results": {"notes": ["HSE06's levels were calculated at every k-point. A rough fit to them, from r²SCAN's bands, served only to choose the first of those k-points.", "The bands have a gap of 4.50 eV, against a gap of 3.28 eV in r²SCAN with spin–orbit coupling.", "Within 0.3 eV of their top, the valence bands have maxima at Γ (one valley, shared by 2 bands), at Γ (one valley, 0.02 eV lower), at Γ (one valley, shared by 2 bands, 0.09 eV lower) and at Γ (one valley, 0.23 eV lower).", "The sums count the calculated bands' states within 1.2 eV of the band edges, with BoltzTraP2's limit on the Fermi function's argument (fd._FD_XMAX) set to 60. For the second set, our script finds the mean squared velocity at each energy in bins of 0.005 meV, on up to eight randomly shifted k-meshes.", "BoltzTraP2 interpolated the bands from 103 k-points that symmetry leaves distinct, and misses further points near the edges by about 1 meV. As a check, the sums were repeated with those further points in the interpolation, with other random shifts. That changes the given tables of Seebeck coefficients and conductivities by 1% or less, with a coefficient's size taken as at least 86 μV/K and at most 500.", "The highest power factor is sought among the dopings of 10¹⁷ to 10²¹ per cm³ that give the coefficient the carriers' own sign, and leave the Fermi level within 0.5 eV of the gap. At 300, 600 and 900 K it is still rising at one of those limits."]}, "run_times": {"this_property": ["r²SCAN+SOC single point with band energies, 3 runs (10 atoms, 4×4×4 k-mesh): from 7 s (bands at 20 k-points) to 14 s (bands at 36 k-points) on 16 vCPUs (AMD EPYC), summing to 34 s.", "r²SCAN+SOC single point with band energies, 2 runs (10 atoms, 4×4×4 k-mesh): 15 s (bands at 4 k-points) and 17 s (bands at 10 k-points) on 4 vCPUs (AMD EPYC).", "Gaussian-process model of a hybrid's correction to the bands, 5 runs: 1 to 3 s each on 4 vCPUs (Intel Xeon), summing to 9 s.", "HSE06+SOC single point with band energies, 4 runs (10 atoms, 3×3×3 k-mesh, light settings): from 57 s to 83 s (both of those: bands at 18 k-points) on 16 vCPUs (AMD EPYC), summing to 4.3 min.", "HSE06+SOC single point with band energies, 2 runs (10 atoms, 3×3×3 k-mesh, light settings): 1.9 min (bands at 8 k-points) and 21 min (bands at 125 k-points) on 16 vCPUs (Intel Xeon).", "BoltzTraP2, band interpolation and Boltzmann transport, 2 runs (10 atoms, 12 bands): 33 s (123 irreducible k-points) and 35 s (103 irreducible k-points) on 4 vCPUs (AMD EPYC).", "BoltzTraP2, band interpolation and search for valleys (10 atoms, 12 bands, 103 irreducible k-points): 3 s on 4 vCPUs (AMD EPYC).", "Together these used 7.5 vCPU-hours."]}}